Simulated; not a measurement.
{"formula": "Pb2SnO4", "space_group": "P4_2/mbc", "property": "band gap under pressure", "method": {"name": "r²SCAN, from cells of slightly less and more volume with the shape and atoms relaxed, at 0 K", "program": "dft", "known_error": "In our tests of r²SCAN on nine mostly stiff crystals without moments, the gap's dE/d ln V was on average 1.0 eV from the measured one and its dE/dP 7 meV per GPa, though a soft crystal's error per GPa can be many times that."}, "notes": ["The slopes leave out spin–orbit coupling, which can change them.", "The remaining notes are on the crystal's structure and ground state.", "The gap in r²SCAN is typically 20 to 30% too narrow, by our tests.", "With spin–orbit coupling a gap in r²SCAN is usually too narrow, so it needn't be nearer the real one than the gap without."], "caution": "The crystal's structure or ground state is in some doubt; see the notes after the results.", "structure": {"cell": {"a": 8.807, "c": 6.347}, "sites": [["Pb", "8h", 0.1431, 0.1617, 0], ["Sn", "4d", 0, 0.5, 0.25], ["O", "8g", 0.335, 0.835, 0.25], ["O", "8h", 0.0962, 0.6231, 0]], "relaxed_in": "r²SCAN", "starting_structure": "a calculated one from the Materials Project"}, "values": {"gap_slope_with_pressure_meV_per_GPa": 21.9, "gap_slope_with_log_volume_eV": -1.25, "least_direct_gap_slope_with_log_volume_eV": -1.54, "hydrostatic_bulk_modulus_GPa": 57.2}, "measured": ["Measured on Pb2SnO4 (orthorhombic ambient phase, Pbam): bulk modulus 36 GPa (high-pressure powder X-ray diffraction)."], "ground_state": {"method": "r²SCAN", "program": "dft", "energy_above_hull_meV_per_atom": 0, "band_gap_eV": 2.69, "band_gap_with_spin_orbit_eV": 2.55, "magnetic_order": "none"}, "notes_on_the_results": {"notes": ["With 2% less and more volume (steps of 0.02 in ln V), and the shape and atoms relaxed, the pressure changes by +1.21 and −1.08 GPa, which is a bulk modulus of 57.2 GPa. Each 1% of volume changes a by 0.39% and c by 0.21%.", "The r²SCAN gap changes by +25 meV when squeezed and by −25 meV when stretched, so dE/d ln V is −1.25 eV and dE/dP is 21.9 meV per GPa.", "The least direct gap changes by +31 meV when squeezed and by −31 meV when stretched, so its dE/d ln V is −1.54 eV and its dE/dP is 27.0 meV per GPa.", "The remaining notes are on the crystal's structure and ground state.", "The ground state's band edges weren't searched for again with spin–orbit coupling, so its gap with that may be too wide."]}, "run_times": {"this_property": ["r²SCAN relaxation in a fixed cell, 5 runs (28 atoms, 72 k-points): from 12 s (1 step) to 31 s (5 steps) on 16 vCPUs (AMD EPYC), summing to 95 s.", "r²SCAN single point with band energies, 3 runs (28 atoms, 24 k-points, bands at 31 k-points): 16 to 19 s each on 16 vCPUs (AMD EPYC), summing to 51 s.", "Together these used 39 vCPU-minutes."]}}